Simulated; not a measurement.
{"formula": "Cu2C3N3H3I2", "space_group": "Cmc2_1", "property": "Seebeck coefficient against doping and temperature", "of": {"carriers": "holes"}, "method": {"name": "Boltzmann equation at a constant relaxation time, on HSE06's bands with spin–orbit coupling, as our own script fitted them to its levels and r²SCAN's", "program": "The DFT code and BoltzTraP2 26.3.1", "known_error": "In our only tests with gaps over 1 eV in r²SCAN, on three oxides and TiCoSb, whose gaps reach 2.2 eV, it fell short of all 14 measured coefficients, typically by a third."}, "notes": ["BoltzTraP2 interpolated the bands from 72 k-points that symmetry leaves distinct, and misses further points near the edges by about 2 meV.", "Each mass is that of one parabolic band with as many holes and the same conductivity or Seebeck coefficient.", "The values without an axis are for grains of all orientations side by side.", "While one sign of carrier conducts, the coefficient depends on how the relaxation time changes with energy, and not on its length. The second set of values has scattering in proportion to the density of states, which in doped crystals missed measurements by more, nearly always falling short, and sometimes had the wrong sign.", "The highest power factor is sought among the dopings of 10¹⁷ to 10²¹ per cm³ that give the coefficient the carriers' own sign, and leave the Fermi level within 0.5 eV of the gap.", "Doping only moves the Fermi level in the static crystal's bands, which is crude at 10²¹ per cm³. Phonon drag and polarons are left out, and whether the crystal can be so doped or so heated isn't calculated.", "The remaining notes are on the crystal's structure and ground state.", "r²SCAN binds monovalent Cu in halides too weakly against divalent Cu and the metal, by 0.3 to 0.5 eV for each Cu atom in our tests against measurement. So it makes the real CuCl, CuBr and CuI unstable, and halides with less Cu too stable.", "r²SCAN puts Cu's and Ag's filled d levels too high, so such a compound's gap is typically 0.6 to 1.1 eV too narrow, and can close."], "values": {"net_doping_per_cm3": [1e+18, 1e+19, 1e+20, 1e+21], "seebeck_coefficient_microvolt_per_K": {"300 K": [558, 361, 176, 61], "600 K": [660, 462, 269, 110], "900 K": [717, 519, 324, 144]}, "seebeck_coefficient_with_scattering_by_density_of_states_microvolt_per_K": {"300 K": [502, 304, 119, 23], "600 K": [591, 393, 201, 57], "900 K": [650, 452, 257, 92]}, "seebeck_coefficient_by_axis_microvolt_per_K": {"a": {"300 K": [549, 350, 154, 43], "600 K": [627, 429, 235, 76], "900 K": [681, 482, 287, 112]}, "b": {"300 K": [567, 370, 185, 62], "600 K": [665, 467, 273, 104], "900 K": [714, 516, 319, 133]}, "c": {"300 K": [553, 356, 173, 63], "600 K": [661, 463, 271, 118], "900 K": [724, 526, 331, 155]}}, "conductivity_over_relaxation_time_1e18_per_ohm_m_s": {"300 K": [0.021, 0.21, 2.0, 15], "600 K": [0.017, 0.17, 1.7, 14], "900 K": [0.015, 0.15, 1.4, 12]}, "conductivity_over_relaxation_time_by_axis_1e18_per_ohm_m_s": {"a": {"300 K": [0.0058, 0.058, 0.54, 2.6], "600 K": [0.004, 0.039, 0.37, 2.2], "900 K": [0.0028, 0.028, 0.27, 1.9]}, "b": {"300 K": [0.024, 0.24, 2.3, 19], "600 K": [0.021, 0.21, 2.0, 17], "900 K": [0.018, 0.17, 1.7, 15]}, "c": {"300 K": [0.034, 0.34, 3.2, 23], "600 K": [0.028, 0.27, 2.7, 22], "900 K": [0.024, 0.24, 2.3, 20]}}, "fermi_level_below_the_valence_band_top_eV": {"300 K": [-0.11, -0.05, 0.03, 0.17], "600 K": [-0.27, -0.15, -0.03, 0.15], "900 K": [-0.46, -0.29, -0.1, 0.12]}, "conductivity_mass_in_electron_masses": {"300 K": [1.3, 1.3, 1.4, 1.9], "600 K": [1.6, 1.6, 1.7, 2.1], "900 K": [1.9, 1.9, 2.0, 2.3]}, "seebeck_mass_in_electron_masses": {"300 K": [1.6, 1.6, 1.7, 2.1], "600 K": [1.8, 1.8, 1.8, 2.0], "900 K": [1.9, 1.9, 1.9, 1.9]}, "highest_power_factor_over_relaxation_time_1e10_W_per_m_K2_s": {"300 K": 6.5, "600 K": 17, "900 K": 26}, "doping_at_that_power_factor_per_cm3": {"300 K": 2e+20, "600 K": 6e+20, "900 K": 8e+20}, "seebeck_coefficient_at_that_power_factor_microvolt_per_K": {"300 K": 133, "600 K": 144, "900 K": 164}, "gap_of_these_bands_eV": 2.0}, "structure": {"cell": {"a": 15.532, "b": 7.729, "c": 6.934}, "sites": [["Cu", "8b", 0.1862, 0.1623, 0], ["C", "4a", 0, 0.2052, 0.0378], ["C", "8b", 0.0723, 0.3952, 0.2251], ["N", "4a", 0, 0.4644, 0.2909], ["N", "8b", 0.0759, 0.2645, 0.098], ["H", "4a", 0, 0.1014, 0.9327], ["H", "8b", 0.1331, 0.4472, 0.2755], ["I", "8b", 0.1823, 0.1604, 0.622]], "relaxed_in": "r²SCAN", "starting_structure": "a measured one from the Crystallography Open Database"}, "ground_state": {"method": "r²SCAN", "program": "dft", "energy_above_hull_meV_per_atom": 179, "magnetic_order": "none"}, "notes_on_the_results": {"notes": ["The bands are r²SCAN's, corrected by a fit to HSE06's own levels at 50 k-points. Near the edges the fit misses a point that is left out of it by about 16 meV, on average.", "The bands have a gap of 2.00 eV, against a gap of 1.02 eV in r²SCAN with spin–orbit coupling.", "Within 0.3 eV of their top, the valence bands have maxima at the zone-boundary point k = (1, 0, 0) (one valley) and at Γ (one valley, 0.11 eV lower). Here k is in the reciprocal axes of the conventional cell. Near the valence band's top the fit misses one of HSE06's own levels by 29 meV, so a valley there may be only the fit's, and the holes' masses and coefficients may be well off. Valleys with a barrier of under 15 meV between them count as one."]}, "run_times": {"this_property": ["r²SCAN+SOC single point with band energies, 3 runs (26 atoms, 36 k-points): from 31 s (bands at 8 k-points) to 70 s (bands at 78 k-points) on 16 vCPUs, summing to 2.4 min.", "Gaussian-process model of a hybrid's correction to the bands, 4 runs: 2 to 4 s each on 4 vCPUs (Intel Xeon), summing to 10 s.", "HSE06+SOC single point with band energies, 7 runs (26 atoms, 3×3×3 k-mesh, bands at 6 k-points, light settings): 4.7 to 16 min each on 16 vCPUs (Intel Xeon), summing to 69 min.", "BoltzTraP2, band interpolation and Boltzmann transport (26 atoms, 28 bands, 72 irreducible k-points): 10 s on 4 vCPUs (Intel Xeon).", "BoltzTraP2, band interpolation and search for valleys (26 atoms, 28 bands, 72 irreducible k-points): 4 s on 4 vCPUs (Intel Xeon).", "Together these used 19 vCPU-hours."]}}